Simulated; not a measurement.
{"formula": "PrNiSb2", "space_group": "P4/nmm", "property": "shifts of the vibrations at Γ with pressure", "method": {"name": "harmonic modes at Γ, from force constants by perturbation theory in r²SCAN, in cells with 2% less and more volume, with the shape and atoms relaxed", "program": "Our DFT code, with our own scripts for the modes and their slopes", "known_error": "In our only test on a metal, Sb, the slope was nearly twice the measured one, while in 14 insulators without moments, half of 62 measured slopes, all under 10 cm⁻¹ per GPa, were met within 0.4."}, "notes": ["A Grüneisen parameter is −d ln ν/d ln V, and a slope is that times the frequency over the bulk modulus, both at zero pressure and 0 K.", "A line whose frequency is imaginary or zero is given no shift.", "In our tests, two codes' Grüneisen parameters differed by up to 0.15 for lines above 170 cm⁻¹, and mostly by up to 0.4 for those from 90 to 150, and none under 90 was compared. For a line near 90 cm⁻¹ that pressure softens fast, they were −5.9 and −4.4.", "A negative frequency is an imaginary one.", "The k-points can move a metal's low modes far: in our tests a denser mesh raised one by half in one metal, and made a large imaginary one real in another.", "Wavevectors q are in the reciprocal axes of the conventional cell.", "Our tests of these vibrations against measurement had no crystal with a partly filled 4f shell in the core.", "The values leave out spin–orbit coupling.", "The remaining notes are on the crystal's structure and ground state.", "Pr is calculated as trivalent, with its 4f electrons held in the core, so their moment and levels are left out. Its PAW file is pslibrary's, regenerated with an added f projector that was set by agreement with VASP.", "The ground state's values with spin–orbit coupling are our DFT code's without it, plus the changes that VASP finds in r²SCAN, since our DFT code can't add it with our PAW files that hold 4f electrons in the core."], "caution": "Some of these results are doubtful; see the notes after them.", "values": {"highest_mode_slope_cm-1_per_GPa": null, "highest_mode_gruneisen_parameter": null, "least_gruneisen_parameter_of_modes_from_50_cm-1": null, "modes": [{"frequency_cm-1": -20, "symmetry": "Eg", "allowed_in": "Raman", "gruneisen_parameter": null, "slope_cm-1_per_GPa": null, "kinetic_energy_and_motion": "Sb 48%, Ni 44%"}, {"frequency_cm-1": 61, "symmetry": "Eu", "allowed_in": "infrared", "gruneisen_parameter": null, "slope_cm-1_per_GPa": null, "kinetic_energy_and_motion": "Sb 87%"}, {"frequency_cm-1": 77, "symmetry": "Eg", "allowed_in": "Raman", "gruneisen_parameter": null, "slope_cm-1_per_GPa": null, "kinetic_energy_and_motion": "Sb 52%, Pr 41%"}, {"frequency_cm-1": 92, "symmetry": "A2u", "allowed_in": "infrared", "gruneisen_parameter": null, "slope_cm-1_per_GPa": null, "kinetic_energy_and_motion": "Sb 78%"}, {"frequency_cm-1": 103, "symmetry": "Eg", "allowed_in": "Raman", "gruneisen_parameter": null, "slope_cm-1_per_GPa": null, "kinetic_energy_and_motion": "Pr 48%, Sb 48%"}, {"frequency_cm-1": 106, "symmetry": "A1g", "allowed_in": "Raman", "gruneisen_parameter": null, "slope_cm-1_per_GPa": null, "kinetic_energy_and_motion": "Pr 100%"}, {"frequency_cm-1": 111, "symmetry": "B1g", "allowed_in": "Raman", "gruneisen_parameter": null, "slope_cm-1_per_GPa": null, "kinetic_energy_and_motion": "Sb 100%"}, {"frequency_cm-1": 116, "symmetry": "Eu", "allowed_in": "infrared", "gruneisen_parameter": null, "slope_cm-1_per_GPa": null, "kinetic_energy_and_motion": "Pr 62%, Ni 22%, Sb 16%"}, {"frequency_cm-1": 134, "symmetry": "A2u", "allowed_in": "infrared", "gruneisen_parameter": null, "slope_cm-1_per_GPa": null, "kinetic_energy_and_motion": "Pr 59%, Sb 41%"}, {"frequency_cm-1": 136, "symmetry": "A1g", "allowed_in": "Raman", "gruneisen_parameter": null, "slope_cm-1_per_GPa": null, "kinetic_energy_and_motion": "Sb 100%"}, {"frequency_cm-1": 156, "symmetry": "B1g", "allowed_in": "Raman", "gruneisen_parameter": null, "slope_cm-1_per_GPa": null, "kinetic_energy_and_motion": "Ni 100%; stretches Ni–Sb"}, {"frequency_cm-1": 179, "symmetry": "A2u", "allowed_in": "infrared", "gruneisen_parameter": null, "slope_cm-1_per_GPa": null, "kinetic_energy_and_motion": "Ni 73%, Sb 26%; stretches Ni–Sb"}, {"frequency_cm-1": 203, "symmetry": "Eu", "allowed_in": "infrared", "gruneisen_parameter": null, "slope_cm-1_per_GPa": null, "kinetic_energy_and_motion": "Ni 56%, Sb 42%; stretches Ni–Sb"}, {"frequency_cm-1": 207, "symmetry": "Eg", "allowed_in": "Raman", "gruneisen_parameter": null, "slope_cm-1_per_GPa": null, "kinetic_energy_and_motion": "Sb 52%, Ni 46%; stretches Ni–Sb"}], "bulk_modulus_GPa": 75, "percent_change_of_axes_for_1_percent_of_volume": {"a": 0.29, "c": 0.42}}, "structure": {"origin_choice": 2, "cell": {"a": 4.397, "c": 9.921}, "sites": [["Pr", "2c", 0.25, 0.25, 0.2428], ["Ni", "2a", 0.75, 0.25, 0], ["Sb", "2b", 0.75, 0.25, 0.5], ["Sb", "2c", 0.25, 0.25, 0.8734]], "relaxed_in": "r²SCAN", "starting_structure": "a calculated one from the Materials Project"}, "ground_state": {"method": "r²SCAN", "program": "our DFT code", "energy_above_hull_meV_per_atom": 44, "magnetic_order_without_4f_moments": "none"}, "notes_on_the_results": {"notes": ["If it's really a metal, free electrons largely hide the infrared lines.", "An imaginary frequency means that in r²SCAN the crystal would distort along that vibration. Moving the atoms along the vibration at 20i cm⁻¹ would lower the space group to C2/m or P2_1/m, or further, depending on how its components are combined.", "No shift counts as a value, since the structure is unstable as calculated.", "Its harmonic spectrum, by frozen waves, has a mode of 36i cm⁻¹ at q = (1/4, 1/4, 1/4), so the crystal may distort at 0 K, and all of this is for the undistorted structure."]}, "run_times": {"this_property": ["Our DFT code, r²SCAN relaxation in a fixed cell, 5 runs (8 atoms, 486 k-points): from 10 s (1 step) to 24 s (3 steps) on 16 vCPUs (Intel Xeon), summing to 95 s.", "Our DFT code, r²SCAN DFPT Γ-point phonons with their ground state, 3 runs (8 atoms, 486 k-points): 6.7 to 15 min each on 16 vCPUs (Intel Xeon), summing to 34 min.", "Together these used 9.6 vCPU-hours."]}}